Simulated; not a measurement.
{"formula": "CdPtF6", "space_group": "R-3", "property": "lattice thermal conductivity", "of": {"temperature_K": 300}, "method": {"name": "the phonons' Boltzmann equation with three-phonon, four-phonon and isotope scattering, and wave-like tunnelling between branches, on forces from r²SCAN", "program": "The DFT code, phono3py 4.13 and FourPhonon 1.3, with our own scripts for the force constants", "known_error": "In our test of r²SCAN near 300 K on 7 crystals with such strongly damped phonons, it was typically a factor of 1.4 from the measured value, and mostly too low."}, "notes": ["The conductivity is a mean over directions, for the perfect lattice as it is at 0 K, whether or not that survives to this temperature.", "The force constants were fitted to the forces in 170 randomly displaced supercells, with Born charges found by perturbation theory with r²SCAN.", "The strongest bonds set the cubic forces' share, which says little of a loosely held atom.", "The carriers' medians are weighted by the heat that each mode carries, and that of the free path needn't be the product of the other two. These medians follow whichever modes still carry the heat, so more scattering can raise them.", "Branches are counted from the lowest at each wavevector.", "The phonons' mesh has 1,089 wavevectors, and a listed mode's share of the heat is that of all its equivalent wavevectors together. The modes nearest Γ also stand for the longer waves that the mesh misses, so their shares, and those of the lowest frequencies, depend on the mesh. The four-phonon rates are sampled at random, so the lifetime and share of a mode that is scattered mostly that way can be far off.", "Tunnelling between branches is in the conductivity, and is left out of the shares of the heat and of the medians.", "Wavevectors q are in the reciprocal axes of the conventional cell.", "The values leave out spin–orbit coupling.", "The remaining notes are on the crystal's structure and ground state.", "In our tests on compounds of Rh, Ir, Pd, Pt or Au with oxygen or a halogen, the gap in r²SCAN was typically 30 to 50% narrower than HSE06's, which may itself be too wide.", "With spin–orbit coupling a gap in r²SCAN is usually too narrow, so it needn't be nearer the real one than the gap without."], "caution": "Some of these results are doubtful; see the notes after them.", "structure": {"cell": {"a": 5.105, "c": 14.668}, "sites": [["Cd", "3a", 0, 0, 0], ["Pt", "3b", 0, 0, 0.5], ["F", "18f", -0.0114, 0.3019, 0.578]], "relaxed_in": "r²SCAN", "starting_structure": "a measured one from the Crystallography Open Database"}, "values": {"conductivity_W_per_m_K": 2.9, "conductivity_by_axis_W_per_m_K": {"a": 2.5, "b": 2.5, "c": 3.7}, "isotopically_pure_conductivity_W_per_m_K": 2.9, "conductivity_in_100_nm_grains_W_per_m_K": 2.3, "conductivity_by_axis_within_one_100_nm_grain_W_per_m_K": {"a": 2.0, "b": 2.0, "c": 2.9}, "frequency_below_which_heat_is_carried_in_100_nm_grains_cm-1": {"50%": 41, "90%": 108}, "percent_of_heat_by_the_lowest_three_branches_in_100_nm_grains": 82, "lattice_thermal_diffusivity_mm2_per_s": 1.2, "isochoric_heat_capacity_MJ_per_m3_K": 2.49, "heat_carriers": {"median_free_path_nm": 15, "median_speed_km_per_s": 2.5, "median_lifetime_ps": 6.8, "percent_of_heat_capacity_that_carries_half_the_heat": 1.4}, "frequency_below_which_heat_is_carried_cm-1": {"50%": 37, "90%": 97}, "percent_of_heat_by_frequency_cm-1": {"0 to 20": 23, "20 to 40": 33, "40 to 60": 24, "60 to 80": 6, "80 to 100": 4, "100 to 120": 3, "120 to 140": 2, "over 140": 4}, "percent_of_heat_by_branch": {"1": 30, "2": 35, "3": 21, "4": 3, "5": 3, "6": 4, "7 to 24": 5}, "modes_that_carry_the_most_heat": [{"branch": 2, "at": "q = (1/11, 0, 0)", "equivalent_wavevectors": 6, "frequency_cm-1": 14, "speed_km_per_s": 3.2, "lifetime_ps": 41, "percent_of_heat": 5.6}, {"branch": 1, "at": "q = (1/11, 0, 0)", "equivalent_wavevectors": 6, "frequency_cm-1": 9, "speed_km_per_s": 2.7, "lifetime_ps": 43, "percent_of_heat": 4.0}, {"branch": 3, "at": "q = (1/11, 0, 0)", "equivalent_wavevectors": 6, "frequency_cm-1": 20, "speed_km_per_s": 3.5, "lifetime_ps": 24, "percent_of_heat": 4.0}, {"branch": 2, "at": "q = (0, 1/11, 1/3)", "equivalent_wavevectors": 6, "frequency_cm-1": 16, "speed_km_per_s": 2.6, "lifetime_ps": 30, "percent_of_heat": 2.5}, {"branch": 3, "at": "q = (0, 0, 1/3)", "equivalent_wavevectors": 2, "frequency_cm-1": 25, "speed_km_per_s": 3.2, "lifetime_ps": 33, "percent_of_heat": 1.9}, {"branch": 3, "at": "q = (1/11, 0, 1/3)", "equivalent_wavevectors": 6, "frequency_cm-1": 33, "speed_km_per_s": 3.3, "lifetime_ps": 11, "percent_of_heat": 1.6}, {"branch": 2, "at": "q = (1/11, 1/11, 0)", "equivalent_wavevectors": 6, "frequency_cm-1": 27, "speed_km_per_s": 3.3, "lifetime_ps": 11, "percent_of_heat": 1.3}, {"branch": 2, "at": "q = (2/11, 0, 0)", "equivalent_wavevectors": 6, "frequency_cm-1": 28, "speed_km_per_s": 3.2, "lifetime_ps": 13, "percent_of_heat": 1.3}], "heat_capacity_weighted_anharmonic_linewidth_percent_of_frequency": 4.8, "cubic_forces_at_classical_thermal_displacements_percent_of_harmonic": 18, "four_phonon_percent_of_heat_carrying_phonons_scattering": 20, "tunnelling_percent_of_conductivity": 10}, "ground_state": {"method": "r²SCAN", "program": "dft", "energy_above_hull_meV_per_atom": 0, "magnetic_order": "none"}, "notes_on_the_results": {"notes": ["The conductivity would be 24% higher without four-phonon scattering, and 1% higher in the relaxation-time approximation.", "Our own correction for the longest sound waves, which phono3py's mesh samples poorly, gives 10% of the conductivity.", "The grains' walls are taken to scatter every phonon. The conductivity in grains includes 0.28 W/(m K) of tunnelling, which was calculated again with the walls' scattering added to the modes' widths. The values by axis within one grain include tunnelling.", "Tunnelling isn't calculated again for the mean values without four-phonon scattering and with one isotope of each element, but is held at 0.28 W/(m K).", "By the fitted force constants, the lowest optical mode at Γ is 119 cm⁻¹, with 100% of its kinetic energy on F; and the lowest mode of the waves that double the cell, at q = (0, 1/2, 1), is 38 cm⁻¹, moving the atoms mostly perpendicular to c, with 46% of its kinetic energy on Pt, 30% on Cd and 24% on F. Under 40 cm⁻¹ the fit can be off by tens of cm⁻¹, and can hide a weak instability. A mode can be low because its atoms are heavy, so these shares needn't show which atom is held most loosely.", "At 300 K its phonons are strongly damped. Heat then also shifts their frequencies, which is left out, and can change the value by a third or more.", "A separate calculation of its harmonic spectrum, by frozen waves, found no imaginary mode at its own wavevectors."]}, "run_times": {"this_property": ["Drawing of randomly displaced supercells: 2 s on 4 vCPUs (AMD EPYC).", "r²SCAN single point, 174 runs: from 9 s (24 atoms, 9 k-points) to 28 s (40 atoms, 12 k-points) on 4 vCPUs (AMD EPYC), summing to 48 min.", "r²SCAN DFPT permittivity and Born charges with their ground state (8 atoms, 162 k-points, further k-points of its own for the field's response): 9 s on 16 vCPUs (AMD EPYC).", "phono3py and FourPhonon, phonon Boltzmann transport with three-phonon scattering and randomly sampled four-phonon processes, after a fit of force constants to given forces (8 atoms, 1,089 three-phonon q-points): 3.0 min on 16 vCPUs (AMD EPYC).", "Together these used 4.1 vCPU-hours."]}}